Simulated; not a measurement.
{"formula": "MgSe2", "space_group": "Pa-3", "property": "point defect", "of": {"defect": "N on Se's site"}, "method": {"name": "r²SCAN supercell at one k-point, searched from several starting structures in PBEsol, corrected for its size, and set against HSE06's band edges", "program": "VASP 6.6.1, with our DFT code for the band edges and the permittivity, and pydefect 0.10.1 for the correction", "known_error": "Twenty-four acceptors' levels were 0.26 eV from measured ones on average, and mostly too deep, and localised holes were up to 0.8 eV too deep; formation energies were 0.5 eV off for Schottky and Frenkel pairs, nearly all in halides, and a like calculation of neutral oxygen vacancies was 0.8 eV off."}, "notes": ["Charges from +1 to −1 were calculated, in a supercell of 48 atoms whose images lie 11.2 Å apart. There, at one mean-value k-point, away from Γ, VASP relaxed ten defect structures with PBEsol, and then, with r²SCAN, the best at each charge that the defect held. A relaxation stops, often at its first step in the second functional, once it is predicted to gain under 4 meV more in the first or 8 meV in the second, and that gain is counted. One that runs out of steps may have up to 50 meV left. The size correction (after Kumagai and Oba) uses a static permittivity of 10.1.", "N₂ is taken as no richer than at 1000 K and 1 bar, and all else is at 0 K.", "The remaining notes are on the crystal's structure and ground state.", "The gap in r²SCAN is typically 20 to 30% too narrow, by our tests."], "caution": "Some of these results are doubtful; see the notes after them.", "structure": {"cell": {"a": 6.473}, "sites": [["Mg", "4a", 0, 0, 0], ["Se", "8c", 0.394, 0.394, 0.394]], "relaxed_in": "r²SCAN", "starting_structure": "a calculated one from the Materials Project"}, "values": {"host_band_gap_eV": 2.64, "stable_charges": [0, -1], "further_charges_may_be_stable": true, "transition_levels": [{"charges": "0/-1", "above_valence_band_eV": 0.69, "below_conduction_band_eV": 1.94, "kind": "hole localised at the defect"}], "formation_energy_with_fermi_level_at_valence_band_top_eV": {"+1": 4.07, "0": 3.96, "-1": 4.66}, "formation_energy_with_fermi_level_in_mid_gap_eV": 3.34, "growth_for_these_energies": {"favours_the_defect": "most", "chemical_potentials_from_elements_at_0_K_eV": {"N": -1.03, "Se": -0.04}, "in_equilibrium_with": ["N₂ gas at 1000 K and 1 bar", "solid MgSe from the Materials Project"]}, "unpaired_electrons": {"0": 1, "-1": 0}, "capture_of_a_carrier": {"charge_before": 0, "captures": "electron", "zero_phonon_line_eV": 1.94, "relaxation_energy_eV": 0.46, "mean_phonon_energy_meV": 48, "huang_rhys_factor": 9.6, "classical_barrier_to_nonradiative_capture_eV": 1.18, "emission_peak_if_radiative_eV": 1.48, "emission_width_at_300_K_eV": 0.41}}, "ground_state": {"method": "r²SCAN", "program": "our DFT code", "energy_above_hull_meV_per_atom": 0, "magnetic_order": "none"}, "notes_on_the_results": {"notes": ["Aligned by the mean electrostatic potential, HSE06's valence-band top lies 0.34 eV below r²SCAN's, and its conduction-band bottom 0.23 eV above r²SCAN's, whose gap is 2.08 eV with the supercell's settings. Unless it is said below, a deep level stays put while those edges move, so its depth changes by that edge's shift.", "At the level (0/−1) the hole is localised on and around one Se (one with 1 N neighbour). Its energy is taken from the orbital that it empties, in the distorted cell with that orbital filled, since r²SCAN would spread it out, and moves with the valence-band top from r²SCAN to HSE06. It isn't known whether the defect can turn positive, since no starting structure put a second hole into the first one's distortion.", "At a charge of −1, it has 1 Se at 1.94 Å and 3 Mg at 2.11 Å, where Se had 1 Se at 2.38 Å and 3 Mg at 2.73 Å. At a charge of 0 the defect has the localised hole. 35% of its orbital is on one Se, with 33% on one N nearby. The Se's bond to N, of 1.94 Å, shortens by 0.10 Å. Farther out, three Mg at 2.78 to 3.25 Å move most, by 0.15 Å.", "At a charge of +1 it or the atoms near it can rearrange, but the best such structure that was found misses being stable by 0.10 eV where it comes nearest: it has 2 Se at 1.84 to 1.92 Å and 1 Mg at 2.05 Å, where Se had 1 Se at 2.38 Å and 3 Mg at 2.73 Å (of which 2 Mg are now 3.47 to 4.69 Å away), and lies 1.9 Å off the site, and one Se atom has moved 0.7 Å towards the defect's site.", "At a charge of 0 the defect can capture an electron from the conduction-band bottom, which frees 1.94 eV. The atoms then move, by 2.1 amu^½ Å in mass-weighted distance, and give 0.46 eV to phonons, so the emission peaks at 1.48 eV. Of that relaxation, 0.10 eV is the correction for the cell's size, mostly for the ions' polarisation beyond it. The motion and its forces are only those within the cell. By the forces that set off that motion, the phonons' mean energy is 48 meV, and so the Huang–Rhys factor is 9.6. That makes the band 0.35 eV wide at half its height in the cold, and 0.41 eV at 300 K. The two states' parabolas cross 1.2 eV up, which is the classical barrier to capture without light. Any error in HSE06's gap passes into these energies. Stiff modes rule the phonons' mean energy, so the Huang–Rhys factor is a lower bound. The electron is taken from its band's edge, though by this method it first traps itself in this crystal, by 0.68 eV, which would lower the zero-phonon line by as much. In our tests in GaN, this method's emission peaks were 0.15 to 0.9 eV too low.", "Only the nearest neighbours are listed, so longer bonds may be left out. HSE06 often makes so wide a gap too narrow, by a few tenths of an eV or, in the widest, by over 2 eV, so levels may lie further from one edge or both than is given, and one just inside the true gap may be missed. The edges' error also passes into the formation energies of charged states, and of those with a shallow or localised carrier."]}, "run_times": {"this_property": ["Our DFT code, r²SCAN single point (12 atoms, 32 k-points): 5 s on 4 vCPUs (AMD EPYC).", "Our DFT code, HSE06 single point with band energies (12 atoms, 32 k-points, bands at 2 k-points): 33 s on 16 vCPUs (AMD EPYC).", "Our DFT code, r²SCAN single point with band energies (12 atoms, 5×5×5 k-mesh, bands at 4 k-points): 9 s on 4 vCPUs (AMD EPYC).", "Our DFT code, r²SCAN DFPT Γ-point phonons, permittivity and Born charges with their ground state (12 atoms, 54 k-points, further k-points of its own for the field's response): 22 s on 16 vCPUs (AMD EPYC).", "pydefect, finite-size charge corrections, 12 runs: 1 to 3 s each on 4 vCPUs (AMD EPYC), summing to 22 s.", "Its runs, timed or not, include those on the perfect crystal, and any on an element, but not those behind its hull of competing phases."]}}